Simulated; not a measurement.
{"formula": "Pd6AuZn2", "space_group": "P4_2/mnm", "property": "plasma frequency and Fermi velocity", "method": {"name": "r²SCAN", "program": "The DFT code and BoltzTraP2 26.3.1", "known_error": "In our tests on 28 metals, its plasma frequencies missed the measured ones by 13% in the median and were mostly too high, most of all in the magnets Fe and FeSn, at 1.7 and 2.6 times the measured."}, "notes": ["BoltzTraP2 interpolated the bands from 1290 irreducible k-points. The sums over the Fermi surface are at 300 K, without spin–orbit coupling. The plasma frequency is Drude's, unscreened. All electrons are taken to have one mean free path λ, which isn't calculated. Correlations that make electrons heavier are left out."], "structure": {"cell": {"a": 8.207, "c": 3.972}, "sites": [["Pd", "4f", 0.3371, 0.3371, 0], ["Pd", "8i", 0.0023, 0.3331, 0], ["Au", "2a", 0, 0, 0], ["Zn", "4g", 0.3245, 0.6755, 0]], "relaxed_in": "r²SCAN", "starting_structure": "a calculated one from the Alexandria database"}, "values": {"plasma_frequency_eV": 3.95, "rms_fermi_velocity_1e5_m_per_s": 3.9, "resistivity_times_mean_free_path_1e-16_ohm_m2": 17.2, "lowest_plasma_frequency_eV": 2.84, "highest_plasma_frequency_eV": 4.4, "resistivity_times_mean_free_path_along_best_axis_1e-16_ohm_m2": 15.0, "resistivity_times_mean_free_path_along_worst_axis_1e-16_ohm_m2": 24.1}, "ground_state": {"method": "r²SCAN", "program": "dft", "energy_above_hull_meV_per_atom": 24, "magnetic_order": "none"}, "notes_on_the_results": {"notes": ["The plasma frequency is 4.40 eV in the ab plane and 2.84 along c, with a root mean square of 3.95. On their own k-mesh, these sums have 0.58 states per eV and atom at the Fermi level.", "The resistivity times λ is 15.0 × 10⁻¹⁶ Ω m² in the ab plane and 24.1 along c, with a harmonic mean of 17.2."]}, "run_times": {"this_property": ["r²SCAN single point with band energies, 7 runs (18 atoms, 160 k-points): from 34 s (bands at 42 k-points) to 2.7 min (bands at 320 k-points) on 4 vCPUs (Intel Xeon), summing to 11 min.", "r²SCAN single point with band energies (18 atoms, 160 k-points, bands at 320 k-points): 28 s on 16 vCPUs (AMD EPYC).", "r²SCAN single point with band energies, 3 runs (18 atoms, 160 k-points): from 4 s (bands at 320 k-points) to 4 s (bands at 532 k-points) on one H100 GPU, summing to 12 s.", "BoltzTraP2, band interpolation and Boltzmann transport, 5 runs (18 atoms, 11 bands): from 9 s (42 irreducible k-points) to 25 s (1,290 irreducible k-points) on 4 vCPUs (AMD EPYC), summing to 73 s.", "Together these used 57 vCPU-minutes and 12 s of an H100."]}}